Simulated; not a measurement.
{"formula": "C2H4LiNaO5", "space_group": "P-1", "property": "band gap", "method": {"name": "HSE06, without phonons or spin–orbit coupling, but for the values that name the coupling", "program": "dft"}, "notes": ["HSE06's band edges were sought on its k-mesh, at points where the ground state's bands lie at or near their edges, and where its own levels pointed to a narrower gap. So a place that symmetry doesn't fix is usually taken from those bands, and is only rough.", "Coordinates of k are in the reciprocal axes of the conventional cell."], "values": {"band_gap_eV": 6.53, "gap_type": "indirect", "valence_top_at": "near k = (0.2, −0.12, 0.15)", "conduction_bottom_at": "zone-boundary point k = (0, 0.5, 0)", "least_direct_gap_eV": 6.58, "least_direct_gap_at": "near k = (0, 0.27, −0.5)", "band_gap_with_spin_orbit_eV": 6.53}, "structure": {"cell": {"a": 6.812, "b": 8.094, "c": 10.184, "alpha": 110.53, "beta": 96.58, "gamma": 91.93}, "sites": [["Na", "2i", 0.0967, 0.3531, 0.3503], ["Na", "2i", 0.4086, 0.6396, 0.647], ["Li", "2i", 0.2141, 0.9297, 0.8557], ["Li", "2i", 0.3229, 0.6287, 0.2029], ["H", "2i", 0.0393, 0.8888, 0.5053], ["H", "2i", 0.0696, 0.9326, 0.2618], ["H", "2i", 0.1322, 0.0341, 0.1647], ["H", "2i", 0.1321, 0.4702, 0.8761], ["H", "2i", 0.3068, 0.2939, 0.973], ["H", "2i", 0.3276, 0.0814, 0.4851], ["H", "2i", 0.4363, 0.0585, 0.7287], ["H", "2i", 0.4495, 0.0232, 0.1689], ["C", "2i", 0.0996, 0.7675, 0.4373], ["C", "2i", 0.2002, 0.6075, 0.9105], ["C", "2i", 0.2964, 0.2571, 0.0668], ["C", "2i", 0.3766, 0.2176, 0.5592], ["O", "2i", 0.041, 0.0346, 0.2326], ["O", "2i", 0.1271, 0.7601, 0.3155], ["O", "2i", 0.1336, 0.6511, 0.4898], ["O", "2i", 0.1833, 0.6793, 0.8177], ["O", "2i", 0.2667, 0.0946, 0.0456], ["O", "2i", 0.285, 0.6783, 0.034], ["O", "2i", 0.3157, 0.3792, 0.186], ["O", "2i", 0.3689, 0.3389, 0.5094], ["O", "2i", 0.4352, 0.9548, 0.7596], ["O", "2i", 0.4353, 0.237, 0.6857]], "relaxed_in": "r²SCAN+rVV10", "starting_structure": "a calculated one from the Materials Project"}, "ground_state": {"method": "r²SCAN+rVV10", "program": "dft", "energy_above_hull_meV_per_atom": 85, "band_gap_eV": 5.17, "magnetic_order": "none"}, "notes_on_the_results": {"notes": ["Spin–orbit coupling doesn't change the gap in r²SCAN on this structure, and so is taken not to change HSE06's."], "on_the_method": {"known_error": "In our tests on 19 crystals other than halides to which it gave over 6 eV, HSE06 missed the measured gap, mostly an edge of absorption, by 0.65 eV on average, and was usually too narrow."}}, "run_times": {"this_property": ["HSE06 single point with band energies (52 atoms, 12 k-points, bands at 6 k-points): 34 s on 16 vCPUs (AMD EPYC).", "r²SCAN single point, 2 runs (52 atoms): 8 s (24 k-points) and 20 s (96 k-points) on 16 vCPUs (AMD EPYC).", "r²SCAN single point with band energies, 3 runs (52 atoms, 24 k-points): from 14 s (bands at 15 k-points) to 25 s (bands at 93 k-points) on 16 vCPUs (AMD EPYC), summing to 59 s.", "r²SCAN+SOC single point with band energies (52 atoms, 24 k-points, with a search for the band edges over many further k-points): 27 s on 16 vCPUs (AMD EPYC).", "Together these used 39 vCPU-minutes.", "Of these, the runs added for a study of the band edges with spin–orbit coupling (methods run: r²SCAN, r²SCAN+SOC) used 30 vCPU-minutes.", "A calculation may also rest on runs that weren't added for it."]}}